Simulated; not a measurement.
{"formula": "Li2Ni3RhO8", "space_group": "C2/m", "property": "altermagnetism and spin splitting", "method": {"name": "r²SCAN+U (U = 2.4 eV on Ni)", "program": "dft", "known_error": "Its classing of a given order agreed with a second analysis for all 137 antiferromagnets in our tests, so it is as sure as the calculated order and structure."}, "notes": ["These values belong to the calculated collinear order, which may well not be the real one, and another order would have others.", "The remaining notes are on the crystal's structure and ground state.", "r²SCAN+U can choose the wrong magnetic order, or give one to a crystal that really has none.", "With a U, an order of the d orbitals can distort a crystal far more than it really does."], "caution": "The crystal's structure or ground state is in some doubt; see the notes after the results.", "structure": {"cell": {"a": 10.064, "b": 5.642, "c": 5.915, "beta": 125.48}, "sites": [["Li", "4i", 0.3798, 0, 0.6195], ["Ni", "2a", 0, 0, 0], ["Ni", "4e", 0.25, 0.25, 0], ["Rh", "2c", 0, 0, 0.5], ["O", "4i", 0.2391, 0, 0.2021], ["O", "4i", 0.246, 0, 0.785], ["O", "8j", 0.0225, 0.2353, 0.7637]], "relaxed_in": "r²SCAN+U (U = 2.4 eV on Ni)", "starting_structure": "a calculated one, made by putting other elements into a structure from the Materials Project or the Crystallography Open Database and relaxing it with the learned potential PET-OMat"}, "values": {"is_altermagnet": false, "largest_spin_moment_within_a_sphere_μB": 1.54}, "ground_state": {"method": "r²SCAN+U", "program": "dft", "energy_above_hull_meV_per_atom": 16, "magnetic_order": "antiferromagnetic"}, "notes_on_the_results": {"notes": ["In the calculated order, spins are parallel out to 5.64 Å, and opposed in all of the Ni1–Ni1 pairs at 5.77 Å and in all at 5.81 Å. An element's sites are numbered as they come in the structure. The real crystal's pattern can be another.", "It isn't an altermagnet, since a translation takes one spin's atoms to the other's, which makes the two spins' bands the same at every k-point. None of the orders that were searched is one.", "The remaining notes are on the crystal's structure and ground state.", "The crystal's relaxation began in space group R-3m with 14 atoms in the primitive cell, and didn't keep that symmetry.", "Against the structure on which the magnetic orders were first compared, the lowest one's relaxation strains the crystal by up to 2.0% and shifts atoms by up to 0.11 Å.", "The crystal has moments on Rh, which has no U, and in our tests on such compounds so narrow a gap in r²SCAN+U was typically a seventh of HSE06's.", "The ground state leaves out spin–orbit coupling, which is strong on Rh, and can change or remove the moments, and with them the order and any gap."]}}